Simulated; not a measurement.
{"formula": "Bi2ScO6", "space_group": "P321", "property": "orbital make-up of the electronic states", "method": {"name": "r²SCAN, with Löwdin's projections of the states", "program": "our DFT code", "known_error": "In our tests on 61 crystals, our DFT code and VASP agreed within 0.05 eV on a centre and 1 point on a share nine times in ten, but another choice of orbitals often changes a share by 10 to 60% of itself, and typically moves a centre by 0.1 eV, or by 0.3 for an early metal's d and 0.7 for a metal's p."}, "notes": ["Our DFT code projects the states on free atoms' orbitals, made orthogonal by Löwdin's method, and our own script averages over energy, so counts and shares are approximate.", "A shell's centre is the mean energy of the middle 80% of its filled states, over all its element's atoms, and its marks are the means around their 10% and 90% points. Its count includes its share of the bonds, so a formally empty shell has one too.", "What a shell has below the lowest energy that is counted, as in the 2s bands of N, O and F, is left out, so its count can be short.", "Energies are from the Fermi level, and states are counted down to −12 eV, or −17 for Bi 6s. A shell may have gaps between its marks, so its centre is a mean and needn't be a level. Weight in a distant band can pull a mark far out, and the centre too.", "Densities of states are of both spins, and are converged to about 5%, except beside narrow peaks and in dips. Those at the Fermi level are averaged over about 0.1 eV, so beside a steep edge they take in its tail.", "The rest of the states lies in shells that aren't named, such as most elements' outer s, or in no orbital, as between the atoms. Most metals' empty p shells aren't projected on, so their neighbours' counts and shares take in part of that weight.", "The d shell of Sc is wide enough to take in part of the neighbours' states, so its weight in the filled states and at the Fermi level can be too high.", "These states are calculated without spin–orbit coupling, which would split Bi 6p."], "caution": "The crystal's structure or ground state is in some doubt; see the notes after the results.", "structure": {"cell": {"a": 9.268, "c": 4.873}, "sites": [["Bi", "3e", 0.3669, 0, 0], ["Bi", "3f", 0.7014, 0, 0.5], ["Sc", "1a", 0, 0, 0], ["Sc", "2d", "1/3", "2/3", 0.4978], ["O", "6g", 0.095, 0.2168, 0.2352], ["O", "6g", 0.1149, 0.5865, 0.2697], ["O", "6g", 0.2212, 0.4436, 0.7267]], "relaxed_in": "r²SCAN", "starting_structure": "a calculated one from the Alexandria database"}, "values": {"filled_shells": {"Bi 6s": {"electrons_per_atom": 1.2, "centre_eV": -9.36, "lower_mark_eV": -10.8, "upper_mark_eV": -3.2}, "Bi 6p": {"electrons_per_atom": 1.1, "centre_eV": -4.8, "lower_mark_eV": -6.0, "upper_mark_eV": -3.3}, "Sc 3d": {"electrons_per_atom": 1.1, "centre_eV": -3.4, "lower_mark_eV": -5.8, "upper_mark_eV": -1.9}, "O 2p": {"electrons_per_atom": 4.9, "centre_eV": -3.01, "lower_mark_eV": -5.8, "upper_mark_eV": -1.5}}, "states_at_the_fermi_level_per_eV_per_atom": 0.22, "mean_states_per_eV_per_atom_in_ranges_from_the_fermi_level": {"−1.5 to 0 eV": 0.26, "−0.3 to 0 eV": 0.24, "0 to 0.3 eV": 0.22, "0 to 1.5 eV": 0.14}, "shares_at_the_fermi_level_percent": {"O 2p": 64, "Bi 6s": 24, "Sc 3d": 3, "Bi 6p": 3, "the rest": 6}, "states_at_the_fermi_level_per_eV_per_atom_of_its_element": {"Bi 6s": 0.24, "Bi 6p": 0.027, "Sc 3d": 0.059, "O 2p": 0.21}}, "ground_state": {"method": "r²SCAN", "program": "our DFT code", "energy_above_hull_meV_per_atom": 81, "magnetic_order": "none"}, "notes_on_the_results": {"notes": ["Within 1.5 eV of the Fermi level the density of states, per eV and atom and averaged over about 0.1 eV, is highest (1.34) at −1.40 eV. Within 1.5 eV of the Fermi level it is lowest (0.011) at +0.70 eV.", "The remaining notes are on the crystal's structure and ground state.", "By the formula's charges, its Bi has a partly filled s shell, so in the real crystal those ions may split into two valences and open a gap. In our tests BaBiO₃, SrBiO₃ and BiO₂ were metals with one Bi site, but had gaps in lower forms with two."]}, "run_times": {"this_property": ["Our DFT code, r²SCAN single point with density of states (27 atoms, 175 k-points, 896-point k-mesh for the density of states): 79 s on 16 vCPUs (AMD EPYC)."]}}